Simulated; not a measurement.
{"material": "RhPb on Ge(001)", "family": "metallic compounds on silicon and germanium", "design": {"semiconductor": "Ge", "face": "(001)", "contact": "RhPb"}, "name": "RhPb on Ge(001)", "semiconductor": "Ge", "semiconductor_face": "(001)", "contact": "RhPb", "contact_structure": "relaxed from COD 1537877", "contact_space_group": "P6/mmm", "spin": "none, so any magnetic order is left out", "terminating_element": null, "segregated_element": null, "method": "Periodic cells of alternating semiconductor and contact, each with two interfaces and its own orientation of the contact, which takes the strain. The learned potential PET-MAD chose each cell's endings and arrangement. Our DFT code then relaxed all but the semiconductor's middle in r²SCAN (PAW, 480 eV). That build's own runs of the bulk crystals set its energies and levels against tables of the crystals' lattices, energies of formation and HSE06 band edges. Those tables and the comparison with measurements were made beforehand, with older builds of our DFT code. The potential searched cell 2 twice, on slabs with 6 and with 12 Å of the contact, and the first structure was kept unless the second was over 0.02 J/m² lower by that potential. A barrier joins r²SCAN's Fermi level to the bulk's HSE06 band edges through the electrostatic potential in that middle, with spin–orbit coupling in the valence edge. It and the interface energy are means of the cell's two interfaces. The interface energy is against the bulk semiconductor and the strained contact, whose strain energy is the learned potential's, at the chemical potentials given, which are in the middle of any range that is left free, and against the pure element for any added atoms. That with no reservoir has each cell at the potentials that favour it least, of those that the two crystals allow. A relaxation has settled once its forces are under 0.12 eV/Å and the next step promises under 0.03 eV, or once they are under 0.35 eV/Å and two steps have gained under 0.03 eV.", "check_against_measurements": {"summary": "This method failed its comparison with measurements on such contacts. Against published barriers of 12 compound contacts on Si and Ge, half of them sputtered nitrides and most with one reading, it was 0.30 eV off (root mean square). The difference between two contacts was 0.36 eV off, which is worse than the 0.26 eV of predicting none, and had the right sign in only 7 of 18 pairs that differ by 0.2 eV or more. Three of the nitrides, including the worst miss, had an amorphous layer at the interface, which the calculation lacks, but it fails without them too. SiGe and interface energies are unchecked. So these values are this method's, and aren't known to be a real contact's.", "properties": {}}, "known_limit": "In the comparison with measurements, six of the seven contacts on Ge whose electron barriers were calculated under 0.35 eV measure 0.49 to 0.60 eV. So a low calculated electron barrier on Ge, or a high one for holes, is probably not a real contact's.", "notes": ["every interface is clean and at 0 K; the search lets the outer 3 to 4 Å of each crystal mix, which for a reactive metal can take up most or all of the contact, as that may be only 11 Å thick", "the search is short and can miss the lowest arrangement, and the barriers have no image lowering or band bending", "the k-mesh is shifted to leave out the zone's centre, so states at a band's very edge aren't sampled; a negative barrier means that the Fermi level lies in the band, and its size is rough", "VASP supplied the band edges' small steps from the k-mesh to the true extrema, and the spin–orbit shift"], "caution": "Some of these results are doubtful; see the notes after them.", "electron_barrier_eV": 0.64, "hole_barrier_eV": 0.01, "hse06_band_gap_eV": 0.65, "interface_energy_J_per_m2": 0.19, "interface_energy_with_no_reservoir_J_per_m2": 0.3, "values_are": "means over the cells", "cells_without_a_result": 0, "barrier_standard_error_eV": 0.08, "barrier_standard_error_is": "from the 0.14 eV by which such a contact's cells usually scatter", "chemical_potentials_against_the_elements_eV": {"Ge": 0.0, "Rh": -0.15, "Pb": -0.15}, "cells": [{"contact_face": "(0001)", "contact_strains_percent": [-0.5, -4.3], "area_angstrom2": 80.5, "formula": "Ge84Pb31Rh39", "electron_barrier_eV": 0.65, "hole_barrier_eV": 0.0, "interface_energy_J_per_m2": -0.05, "depth_of_the_deepest_atom_whose_bonding_differs_from_the_bulks_angstrom": 4.2, "k_mesh": [6, 2, 1], "largest_force_eV_per_angstrom": 0.054, "relaxation_settled": true, "thickest_mixed_layer_angstrom": 2.4, "contact_atoms": 70, "contact_atoms_over_3.6_angstrom_from_the_semiconductors": 41, "structure_from_the_learned_potential": {"lattice_angstrom": [[4.013, 4.013, 0.0], [-12.04, 8.027, 0.0], [-3.428, 5.453, 40.571]], "species": ["Pb", "Pb", "Pb", "Pb", "Pb", "Pb", "Pb", "Rh", "Pb", "Rh", "Pb", "Rh", "Rh", "Ge", "Ge", "Ge", "Ge", "Ge", "Rh", "Rh", "Ge", "Rh", "Rh", "Rh", "Ge", "Rh", "Pb", "Ge", "Ge", "Ge", "Ge", "Ge", "Ge", "Ge", "Ge", "Ge", "Ge", "Ge", "Ge", "Ge", "Ge", "Ge", "Ge", "Ge", "Ge", "Ge", "Ge", "Ge", "Ge", "Ge", "Ge", "Ge", "Ge", "Ge", "Ge", "Ge", "Ge", "Ge", "Ge", "Ge", "Ge", "Ge", "Ge", "Ge", "Ge", "Ge", "Ge", "Ge", "Ge", "Ge", "Ge", "Ge", "Ge", "Ge", "Ge", "Ge", "Ge", "Ge", "Ge", "Ge", "Ge", "Ge", "Ge", "Ge", "Ge", "Ge", "Ge", "Ge", "Ge", "Ge", "Ge", "Ge", "Ge", "Ge", "Ge", "Ge", "Ge", "Ge", "Ge", "Rh", "Rh", "Rh", "Rh", "Ge", "Ge", "Rh", "Ge", "Ge", "Ge", "Rh", "Pb", "Pb", "Rh", "Rh", "Rh", "Rh", "Rh", "Pb", "Pb", "Pb", "Pb", "Pb", "Pb", "Pb", "Rh", "Rh", "Rh", "Rh", "Rh", "Rh", "Rh", "Rh", "Rh", "Pb", "Pb", "Pb", "Pb", "Pb", "Pb", "Pb", "Pb", "Pb", "Rh", "Rh", "Rh", "Rh", "Rh", "Rh", "Rh", "Rh", "Rh", "Pb", "Pb", "Pb"], "cartesian_positions_angstrom": [[-0.092, 1.704, -17.18], [-9.651, 7.61, -17.08], [-6.602, 8.52, -17.098], [0.887, 4.768, -16.972], [-4.511, 6.158, -17.007], [-1.459, 7.09, -16.871], [-2.536, 3.886, -15.367], [-10.833, 8.974, -15.008], [-7.104, 5.606, -14.936], [-5.877, 9.964, -14.91], [-8.559, 10.645, -14.887], [-0.185, 5.339, -14.478], [-3.031, 6.685, -14.431], [-0.156, 2.703, -14.035], [-5.205, 7.825, -13.876], [-10.006, 7.73, -13.119], [-0.928, 7.205, -13.047], [1.371, 4.431, -12.828], [-5.34, 5.626, -12.612], [-2.234, 2.79, -12.53], [-2.944, 5.155, -12.524], [-0.262, 0.606, -12.523], [-9.909, 10.118, -12.448], [-5.279, 9.665, -12.175], [-3.276, 8.238, -11.857], [-0.653, 5.24, -11.557], [-7.257, 7.473, -11.448], [-7.794, 10.591, -11.333], [-0.221, 2.716, -11.09], [-4.958, 5.849, -10.105], [-2.775, 2.065, -10.096], [1.921, 2.066, -9.96], [-2.318, 6.021, -9.847], [-5.87, 10.057, -9.851], [-5.919, 7.907, -8.628], [1.995, 4.139, -8.637], [-5.91, 4.061, -8.547], [-2.156, 3.946, -8.498], [-9.988, 8.086, -8.513], [-0.021, 3.976, -7.184], [3.999, 4.056, -7.149], [-3.949, 8.082, -7.143], [-7.944, 8.03, -7.136], [-4.042, 3.97, -6.979], [0.003, 2.018, -5.69], [-8.026, 6.041, -5.681], [-8.014, 10.054, -5.712], [-0.016, 5.944, -5.664], [-4.004, 6.054, -5.683], [-6.02, 10.033, -4.257], [-2.007, 6.02, -4.257], [-6.02, 6.02, -4.257], [2.007, 2.007, -4.257], [-2.007, 2.007, -4.257], [-10.033, 8.027, -2.838], [-2.007, 8.027, -2.838], [-6.02, 8.027, -2.838], [2.007, 4.013, -2.838], [-2.007, 4.013, -2.838], [-4.013, 8.027, -1.419], [0.0, 4.013, -1.419], [-4.013, 4.013, -1.419], [-8.027, 8.027, -1.419], [4.013, 4.013, -1.419], [-8.027, 6.02, 0.0], [0.0, 6.02, 0.0], [-4.013, 6.02, 0.0], [-8.027, 10.033, 0.0], [0.0, 2.007, 0.0], [-2.007, 6.02, 1.419], [2.007, 2.007, 1.419], [-2.007, 2.007, 1.419], [-6.02, 6.02, 1.419], [-6.02, 10.033, 1.419], [-2.007, 8.027, 2.838], [2.007, 4.013, 2.838], [-2.007, 4.013, 2.838], [-6.02, 8.027, 2.838], [-10.033, 8.027, 2.838], [0.0, 4.013, 4.257], [-8.027, 8.027, 4.257], [4.013, 4.013, 4.257], [-4.013, 4.013, 4.257], [-4.013, 8.027, 4.257], [-0.024, 5.997, 5.675], [-8.028, 10.035, 5.74], [-0.009, 2.025, 5.676], [-3.936, 6.015, 5.71], [-7.988, 6.026, 5.662], [-5.986, 6.042, 7.086], [-2.029, 1.983, 7.096], [-5.951, 9.957, 7.132], [1.952, 2.135, 7.173], [-1.934, 5.859, 7.227], [-10.226, 8.025, 8.384], [-1.965, 7.988, 8.386], [1.355, 4.14, 8.615], [-2.711, 3.846, 8.632], [-5.701, 8.024, 8.681], [-7.701, 6.702, 9.106], [-1.074, 2.025, 9.564], [-0.766, 4.955, 9.691], [-3.698, 7.864, 10.062], [-7.974, 11.941, 10.183], [-8.721, 8.469, 10.294], [-4.501, 3.928, 10.354], [-6.382, 5.663, 10.787], [-2.758, 5.766, 10.96], [0.992, 5.927, 10.972], [-8.326, 10.189, 11.832], [0.825, 2.827, 11.848], [-5.584, 9.265, 11.857], [-1.85, 3.718, 12.061], [-10.382, 8.158, 12.111], [-7.663, 7.257, 12.136], [2.831, 4.842, 12.184], [-4.762, 6.501, 12.276], [-4.444, 3.929, 13.175], [-8.798, 8.574, 14.333], [-7.927, 11.631, 14.34], [-1.179, 5.001, 14.404], [-6.546, 6.326, 14.452], [-2.097, 1.908, 14.446], [-3.438, 7.285, 14.476], [0.369, 5.444, 16.669], [-10.361, 8.086, 16.607], [-5.019, 6.802, 16.76], [3.047, 4.762, 16.727], [-7.683, 7.467, 16.718], [-2.332, 6.102, 16.688], [-8.375, 10.114, 16.635], [-2.998, 8.805, 16.723], [-1.626, 3.429, 16.713], [1.021, 2.754, 16.638], [-5.681, 9.453, 16.64], [-4.325, 4.114, 16.666], [-2.078, 1.877, 18.96], [-8.847, 8.559, 18.958], [-3.463, 7.246, 18.968], [-7.868, 11.607, 18.952], [-6.611, 6.342, 19.004], [-1.143, 4.998, 18.928], [0.391, 5.483, 21.22], [-10.354, 8.054, 21.251], [-5.038, 6.744, 21.197], [3.058, 4.757, 21.21], [-7.705, 7.436, 21.394], [-2.311, 6.083, 21.156], [-8.378, 10.077, 21.214], [-3.013, 8.776, 21.245], [-1.59, 3.456, 21.178], [1.038, 2.742, 21.272], [-5.696, 9.42, 21.392], [-4.315, 4.099, 21.254]]}, "structure_relaxed_in_r2scan": {"lattice_angstrom": [[4.013, 4.013, 0.0], [-12.04, 8.027, 0.0], [-3.413, 5.624, 40.591]], "species": ["Pb", "Pb", "Pb", "Pb", "Pb", "Pb", "Pb", "Rh", "Pb", "Rh", "Pb", "Rh", "Rh", "Ge", "Ge", "Ge", "Ge", "Ge", "Rh", "Rh", "Ge", "Rh", "Rh", "Rh", "Ge", "Rh", "Pb", "Ge", "Ge", "Ge", "Ge", "Ge", "Ge", "Ge", "Ge", "Ge", "Ge", "Ge", "Ge", "Ge", "Ge", "Ge", "Ge", "Ge", "Ge", "Ge", "Ge", "Ge", "Ge", "Ge", "Ge", "Ge", "Ge", "Ge", "Ge", "Ge", "Ge", "Ge", "Ge", "Ge", "Ge", "Ge", "Ge", "Ge", "Ge", "Ge", "Ge", "Ge", "Ge", "Ge", "Ge", "Ge", "Ge", "Ge", "Ge", "Ge", "Ge", "Ge", "Ge", "Ge", "Ge", "Ge", "Ge", "Ge", "Ge", "Ge", "Ge", "Ge", "Ge", "Ge", "Ge", "Ge", "Ge", "Ge", "Ge", "Ge", "Ge", "Ge", "Ge", "Rh", "Rh", "Rh", "Rh", "Ge", "Ge", "Rh", "Ge", "Ge", "Ge", "Rh", "Pb", "Pb", "Rh", "Rh", "Rh", "Rh", "Rh", "Pb", "Pb", "Pb", "Pb", "Pb", "Pb", "Pb", "Rh", "Rh", "Rh", "Rh", "Rh", "Rh", "Rh", "Rh", "Rh", "Pb", "Pb", "Pb", "Pb", "Pb", "Pb", "Pb", "Pb", "Pb", "Rh", "Rh", "Rh", "Rh", "Rh", "Rh", "Rh", "Rh", "Rh", "Pb", "Pb", "Pb"], "cartesian_positions_angstrom": [[0.001, 1.515, -17.111], [-9.587, 7.428, -16.988], [-6.454, 8.351, -16.986], [0.964, 4.641, -16.937], [-4.427, 5.971, -17.026], [-1.369, 6.962, -16.818], [-2.348, 3.711, -15.351], [-10.726, 8.788, -14.94], [-6.927, 5.512, -14.899], [-5.794, 9.8, -14.767], [-8.494, 10.484, -14.753], [-0.08, 5.464, -14.502], [-3.008, 6.419, -14.565], [-0.084, 2.542, -13.978], [-4.87, 7.786, -13.752], [-10.032, 7.548, -12.955], [-1.122, 7.198, -13.114], [1.366, 4.35, -12.861], [-5.228, 5.64, -12.584], [-2.18, 2.658, -12.413], [-2.915, 4.966, -12.597], [-0.24, 0.432, -12.5], [-9.95, 9.977, -12.378], [-4.864, 9.648, -12.033], [-2.904, 8.447, -11.243], [-0.68, 5.256, -11.613], [-7.143, 7.783, -11.752], [-8.086, 10.679, -10.952], [-0.136, 2.726, -11.111], [-4.923, 5.979, -10.062], [-2.794, 2.033, -10.087], [1.793, 1.979, -9.804], [-2.259, 6.025, -9.842], [-5.897, 10.071, -9.88], [-5.931, 7.952, -8.626], [1.979, 4.148, -8.609], [-5.908, 4.075, -8.522], [-2.145, 3.92, -8.505], [-10.008, 8.018, -8.423], [-0.034, 3.986, -7.154], [3.976, 4.025, -7.106], [-3.964, 8.087, -7.136], [-7.936, 8.014, -7.112], [-4.012, 3.999, -6.961], [-0.002, 2.012, -5.685], [-8.026, 6.034, -5.67], [-8.021, 10.032, -5.694], [-0.02, 5.962, -5.658], [-4.002, 6.072, -5.674], [-6.02, 10.033, -4.257], [-2.007, 6.02, -4.257], [-6.02, 6.02, -4.257], [2.007, 2.007, -4.257], [-2.007, 2.007, -4.257], [-10.033, 8.027, -2.838], [-2.007, 8.027, -2.838], [-6.02, 8.027, -2.838], [2.007, 4.013, -2.838], [-2.007, 4.013, -2.838], [-4.013, 8.027, -1.419], [0.0, 4.013, -1.419], [-4.013, 4.013, -1.419], [-8.027, 8.027, -1.419], [4.013, 4.013, -1.419], [-8.027, 6.02, 0.0], [0.0, 6.02, 0.0], [-4.013, 6.02, 0.0], [-8.027, 10.033, 0.0], [0.0, 2.007, 0.0], [-2.007, 6.02, 1.419], [2.007, 2.007, 1.419], [-2.007, 2.007, 1.419], [-6.02, 6.02, 1.419], [-6.02, 10.033, 1.419], [-2.007, 8.027, 2.838], [2.007, 4.013, 2.838], [-2.007, 4.013, 2.838], [-6.02, 8.027, 2.838], [-10.033, 8.027, 2.838], [0.0, 4.013, 4.257], [-8.027, 8.027, 4.257], [4.013, 4.013, 4.257], [-4.013, 4.013, 4.257], [-4.013, 8.027, 4.257], [-0.052, 5.984, 5.688], [-8.016, 10.033, 5.72], [-0.014, 2.018, 5.685], [-4.026, 6.036, 5.642], [-7.995, 6.024, 5.659], [-6.008, 6.057, 7.116], [-2.04, 2.094, 7.111], [-5.951, 9.969, 7.123], [1.987, 2.098, 7.146], [-2.071, 5.889, 7.084], [-9.961, 8.027, 8.434], [-1.88, 7.952, 8.332], [1.441, 4.067, 8.587], [-2.558, 4.018, 8.68], [-5.467, 8.122, 8.726], [-7.426, 6.802, 9.211], [-0.878, 1.755, 9.346], [-0.474, 4.5, 10.049], [-3.488, 7.917, 10.141], [-7.662, 11.918, 10.26], [-8.467, 8.568, 10.389], [-4.528, 3.662, 10.346], [-6.03, 5.714, 10.758], [-2.273, 5.96, 11.111], [1.286, 6.034, 10.808], [-7.901, 10.255, 11.961], [0.87, 2.993, 11.963], [-5.297, 9.186, 11.976], [-2.019, 3.812, 12.337], [-10.15, 8.468, 12.175], [-7.434, 7.195, 12.155], [2.98, 4.895, 12.138], [-4.428, 6.387, 12.365], [-4.584, 3.797, 13.132], [-8.574, 8.605, 14.416], [-7.716, 11.707, 14.364], [-1.116, 4.966, 14.619], [-6.393, 6.291, 14.517], [-2.03, 1.888, 14.464], [-3.33, 7.244, 14.654], [0.552, 5.317, 16.751], [-10.169, 8.008, 16.656], [-4.864, 6.657, 16.917], [3.271, 4.868, 16.666], [-7.427, 7.568, 16.75], [-2.108, 6.201, 16.885], [-8.315, 10.193, 16.711], [-2.997, 8.853, 16.811], [-1.619, 3.444, 16.892], [1.148, 2.745, 16.684], [-5.557, 9.454, 16.722], [-4.204, 4.091, 16.881], [-1.965, 1.832, 19.064], [-8.697, 8.58, 18.97], [-3.349, 7.266, 19.093], [-7.712, 11.686, 19.002], [-6.516, 6.342, 19.113], [-0.992, 4.992, 19.057], [0.558, 5.385, 21.442], [-10.178, 7.996, 21.379], [-4.884, 6.627, 21.267], [3.275, 4.853, 21.291], [-7.521, 7.528, 21.448], [-2.097, 6.179, 21.272], [-8.322, 10.122, 21.143], [-3.02, 8.809, 21.381], [-1.575, 3.487, 21.238], [1.159, 2.756, 21.341], [-5.607, 9.419, 21.522], [-4.189, 4.073, 21.308]]}}, {"contact_face": "(10-11)", "contact_strains_percent": [-0.5, -0.5], "area_angstrom2": 112.7, "formula": "Ge126Pb36Rh45", "electron_barrier_eV": 0.68, "hole_barrier_eV": -0.03, "interface_energy_J_per_m2": 0.33, "k_mesh": [6, 2, 1], "largest_force_eV_per_angstrom": 0.092, "relaxation_settled": true, "thickest_mixed_layer_angstrom": 1.7, "contact_atoms": 81, "contact_atoms_over_3.6_angstrom_from_the_semiconductors": 45, "structure_from_the_learned_potential": {"lattice_angstrom": [[4.013, 4.013, 0.0], [-16.053, 12.04, 0.0], [-4.353, 1.918, 40.003]], "species": ["Pb", "Pb", "Pb", "Pb", "Rh", "Pb", "Rh", "Rh", "Pb", "Pb", "Pb", "Pb", "Rh", "Rh", "Rh", "Rh", "Rh", "Ge", "Ge", "Ge", "Ge", "Ge", "Ge", "Rh", "Ge", "Ge", "Ge", "Ge", "Rh", "Ge", "Ge", "Ge", "Ge", "Ge", "Ge", "Ge", "Ge", "Ge", "Ge", "Ge", "Ge", "Ge", "Ge", "Ge", "Ge", "Ge", "Ge", "Ge", "Ge", "Ge", "Ge", "Ge", "Ge", "Ge", "Ge", "Ge", "Ge", "Ge", "Ge", "Ge", "Ge", "Ge", "Ge", "Ge", "Ge", "Ge", "Ge", "Ge", "Ge", "Ge", "Ge", "Ge", "Ge", "Ge", "Ge", "Ge", "Ge", "Ge", "Ge", "Ge", "Ge", "Ge", "Ge", "Ge", "Ge", "Ge", "Ge", "Ge", "Ge", "Ge", "Ge", "Ge", "Ge", "Ge", "Ge", "Ge", "Ge", "Ge", "Ge", "Ge", "Ge", "Ge", "Ge", "Ge", "Ge", "Ge", "Ge", "Ge", "Ge", "Ge", "Ge", "Ge", "Ge", "Ge", "Ge", "Ge", "Ge", "Ge", "Ge", "Ge", "Ge", "Ge", "Ge", "Ge", "Ge", "Ge", "Ge", "Ge", "Ge", "Ge", "Ge", "Ge", "Ge", "Ge", "Ge", "Ge", "Ge", "Ge", "Rh", "Rh", "Ge", "Ge", "Rh", "Rh", "Ge", "Ge", "Ge", "Ge", "Rh", "Rh", "Ge", "Rh", "Rh", "Pb", "Pb", "Pb", "Pb", "Rh", "Rh", "Pb", "Rh", "Pb", "Pb", "Pb", "Pb", "Rh", "Rh", "Rh", "Rh", "Rh", "Rh", "Pb", "Pb", "Pb", "Rh", "Rh", "Rh", "Pb", "Pb", "Pb", "Pb", "Pb", "Pb", "Rh", "Rh", "Rh", "Rh", "Rh", "Rh", "Pb", "Pb", "Pb", "Rh", "Rh", "Rh", "Pb", "Pb", "Pb", "Pb", "Pb", "Pb", "Rh", "Rh", "Rh", "Rh", "Rh", "Rh"], "cartesian_positions_angstrom": [[-15.045, 13.042, -14.989], [-1.6, 7.669, -14.819], [-8.247, 10.467, -14.768], [-5.644, 7.711, -14.273], [-10.137, 12.409, -14.414], [-12.207, 10.387, -14.303], [-0.897, 2.823, -14.116], [-7.507, 5.777, -14.073], [-12.132, 14.155, -14.007], [0.978, 5.024, -13.767], [-2.699, 4.752, -13.62], [-9.401, 7.638, -13.499], [-3.496, 7.294, -12.842], [1.607, 2.413, -12.644], [-9.812, 10.235, -12.489], [-5.209, 4.864, -12.416], [-0.24, 0.31, -12.482], [-10.534, 12.497, -12.008], [-0.586, 2.566, -11.713], [-3.814, 9.428, -11.679], [-0.295, 6.656, -11.612], [-14.006, 12.042, -11.792], [-7.893, 11.401, -11.591], [-12.523, 9.904, -11.501], [-3.934, 6.136, -10.848], [-13.05, 14.851, -10.703], [-5.99, 10.073, -10.305], [-10.411, 9.913, -10.141], [-12.23, 12.632, -10.254], [-2.306, 2.36, -10.004], [-6.158, 5.944, -9.902], [-1.822, 6.086, -9.734], [-10.086, 13.844, -9.649], [2.058, 4.18, -8.803], [-6.125, 8.115, -8.693], [-10.01, 7.945, -8.681], [-13.998, 12.038, -8.569], [-10.118, 11.74, -8.44], [-1.972, 4.1, -8.366], [-2.011, 8.08, -8.362], [-0.018, 0.098, -7.231], [-8.066, 8.054, -7.167], [-7.995, 11.957, -7.169], [0.138, 4.002, -7.158], [-4.122, 8.06, -7.132], [-12.085, 11.974, -7.01], [-4.0, 4.078, -6.987], [-12.049, 9.942, -5.668], [-4.027, 10.065, -5.706], [-8.021, 10.012, -5.682], [0.019, 6.005, -5.684], [-4.029, 6.095, -5.643], [-12.043, 14.098, -5.734], [0.02, 2.02, -5.695], [-6.02, 10.033, -4.257], [-2.007, 6.02, -4.257], [-6.02, 6.02, -4.257], [-14.047, 14.047, -4.257], [-2.007, 2.007, -4.257], [-10.033, 10.033, -4.257], [-10.033, 14.047, -4.257], [-10.033, 8.027, -2.838], [-2.007, 8.027, -2.838], [-6.02, 8.027, -2.838], [2.007, 4.013, -2.838], [-2.007, 4.013, -2.838], [-10.033, 12.04, -2.838], [-14.047, 12.04, -2.838], [-4.013, 8.027, -1.419], [0.0, 4.013, -1.419], [-4.013, 4.013, -1.419], [-12.04, 12.04, -1.419], [-12.04, 16.053, -1.419], [-8.027, 8.027, -1.419], [-8.027, 12.04, -1.419], [-4.013, 10.033, 0.0], [0.0, 6.02, 0.0], [-4.013, 6.02, 0.0], [-12.04, 14.047, 0.0], [0.0, 2.007, 0.0], [-8.027, 10.033, 0.0], [-12.04, 10.033, 0.0], [-2.007, 6.02, 1.419], [-14.047, 14.047, 1.419], [-2.007, 2.007, 1.419], [-10.033, 10.033, 1.419], [-10.033, 14.047, 1.419], [-6.02, 6.02, 1.419], [-6.02, 10.033, 1.419], [-2.007, 8.027, 2.838], [2.007, 4.013, 2.838], [-2.007, 4.013, 2.838], [-10.033, 12.04, 2.838], [-14.047, 12.04, 2.838], [-6.02, 8.027, 2.838], [-10.033, 8.027, 2.838], [0.0, 4.013, 4.257], [-12.04, 12.04, 4.257], [-12.04, 16.053, 4.257], [-8.027, 8.027, 4.257], [-8.027, 12.04, 4.257], [-4.013, 4.013, 4.257], [-4.013, 8.027, 4.257], [-0.051, 6.008, 5.691], [-12.031, 14.044, 5.664], [-0.061, 2.02, 5.69], [-7.984, 10.042, 5.693], [-12.02, 10.028, 5.672], [-4.043, 6.009, 5.7], [-3.966, 10.038, 5.687], [1.99, 2.043, 7.04], [-10.015, 13.998, 7.082], [-10.01, 10.044, 7.095], [-5.949, 10.063, 7.114], [-2.056, 5.975, 7.139], [-2.091, 2.016, 7.145], [-6.018, 5.991, 7.186], [-14.06, 12.054, 8.382], [-5.94, 8.068, 8.558], [-9.945, 8.075, 8.551], [1.978, 4.001, 8.54], [-10.004, 12.015, 8.575], [-2.073, 7.935, 8.601], [-2.156, 3.995, 8.641], [-12.12, 12.19, 9.854], [-15.992, 12.071, 9.865], [-7.909, 8.228, 9.957], [-7.925, 12.046, 9.98], [-0.07, 3.845, 9.941], [-4.029, 8.012, 10.109], [-4.202, 3.971, 10.163], [-12.461, 10.17, 11.148], [-7.706, 6.189, 11.25], [-12.112, 14.157, 11.351], [-0.03, 5.8, 11.35], [0.314, 1.907, 11.439], [-7.507, 10.113, 11.583], [-5.447, 5.238, 12.017], [-11.338, 8.568, 12.604], [-10.108, 13.413, 12.705], [-10.323, 10.904, 12.726], [-4.289, 7.866, 12.777], [-5.507, 9.99, 12.897], [2.075, 2.688, 12.918], [1.72, 5.179, 12.965], [-1.76, 5.532, 13.092], [-9.202, 8.188, 13.594], [-13.998, 11.666, 13.599], [-0.021, 0.859, 13.641], [-2.083, 7.762, 13.906], [-12.206, 13.354, 13.913], [-8.265, 10.306, 13.937], [-4.03, 5.72, 13.905], [0.186, 3.334, 14.896], [-6.48, 6.17, 15.118], [-8.764, 12.826, 15.112], [-3.451, 3.0, 15.155], [-10.938, 14.594, 15.596], [-1.655, 5.219, 15.513], [-6.122, 9.804, 15.676], [-8.306, 7.992, 15.805], [-10.023, 9.99, 16.308], [3.126, 4.404, 16.175], [-3.473, 7.183, 16.261], [-13.228, 12.84, 16.574], [-12.524, 10.276, 17.417], [-5.932, 7.614, 17.459], [0.679, 4.87, 17.251], [-10.521, 12.352, 17.475], [-3.956, 9.665, 17.44], [-1.338, 2.919, 17.241], [-11.057, 14.79, 18.487], [-8.421, 8.123, 18.574], [-1.79, 5.416, 18.36], [3.029, 4.643, 18.937], [-10.281, 10.034, 19.144], [-3.644, 7.371, 19.055], [1.059, 2.58, 18.841], [-8.262, 12.019, 19.131], [-5.669, 5.335, 19.044], [-12.176, 11.891, 19.68], [-5.55, 9.255, 19.68], [-2.937, 2.539, 19.44], [-14.716, 12.412, 20.662], [-8.022, 9.733, 20.825], [-1.368, 7.02, 20.655], [-12.704, 14.403, 20.669], [-10.029, 7.73, 20.827], [-3.401, 5.034, 20.621], [2.834, 4.85, 21.67], [-10.48, 10.226, 21.944], [-3.834, 7.477, 21.862], [-3.064, 2.76, 22.234], [-12.416, 12.135, 22.402], [-5.738, 9.401, 22.448], [-1.078, 4.728, 22.219], [-10.456, 14.185, 22.43], [-7.733, 7.391, 22.477], [1.712, 1.977, 22.861], [-7.643, 11.363, 23.068], [-5.001, 4.624, 22.928], [-0.814, 2.407, 23.88], [-10.156, 11.934, 24.175], [-3.443, 9.091, 24.084], [1.162, 4.484, 23.834], [-12.184, 9.878, 24.085], [-5.431, 7.065, 24.105]]}, "structure_relaxed_in_r2scan": {"lattice_angstrom": [[4.013, 4.013, 0.0], [-16.053, 12.04, 0.0], [-4.271, 1.814, 39.92]], "species": ["Pb", "Pb", "Pb", "Pb", "Rh", "Pb", "Rh", "Rh", "Pb", "Pb", "Pb", "Pb", "Rh", "Rh", "Rh", "Rh", "Rh", "Ge", "Ge", "Ge", "Ge", "Ge", "Ge", "Rh", "Ge", "Ge", "Ge", "Ge", "Rh", "Ge", "Ge", "Ge", "Ge", "Ge", "Ge", "Ge", "Ge", "Ge", "Ge", "Ge", "Ge", "Ge", "Ge", "Ge", "Ge", "Ge", "Ge", "Ge", "Ge", "Ge", "Ge", "Ge", "Ge", "Ge", "Ge", "Ge", "Ge", "Ge", "Ge", "Ge", "Ge", "Ge", "Ge", "Ge", "Ge", "Ge", "Ge", "Ge", "Ge", "Ge", "Ge", "Ge", "Ge", "Ge", "Ge", "Ge", "Ge", "Ge", "Ge", "Ge", "Ge", "Ge", "Ge", "Ge", "Ge", "Ge", "Ge", "Ge", "Ge", "Ge", "Ge", "Ge", "Ge", "Ge", "Ge", "Ge", "Ge", "Ge", "Ge", "Ge", "Ge", "Ge", "Ge", "Ge", "Ge", "Ge", "Ge", "Ge", "Ge", "Ge", "Ge", "Ge", "Ge", "Ge", "Ge", "Ge", "Ge", "Ge", "Ge", "Ge", "Ge", "Ge", "Ge", "Ge", "Ge", "Ge", "Ge", "Ge", "Ge", "Ge", "Ge", "Ge", "Ge", "Ge", "Ge", "Ge", "Ge", "Ge", "Rh", "Rh", "Ge", "Ge", "Rh", "Rh", "Ge", "Ge", "Ge", "Ge", "Rh", "Rh", "Ge", "Rh", "Rh", "Pb", "Pb", "Pb", "Pb", "Rh", "Rh", "Pb", "Rh", "Pb", "Pb", "Pb", "Pb", "Rh", "Rh", "Rh", "Rh", "Rh", "Rh", "Pb", "Pb", "Pb", "Rh", "Rh", "Rh", "Pb", "Pb", "Pb", "Pb", "Pb", "Pb", "Rh", "Rh", "Rh", "Rh", "Rh", "Rh", "Pb", "Pb", "Pb", "Rh", "Rh", "Rh", "Pb", "Pb", "Pb", "Pb", "Pb", "Pb", "Rh", "Rh", "Rh", "Rh", "Rh", "Rh"], "cartesian_positions_angstrom": [[-15.094, 13.092, -14.948], [-1.645, 7.75, -14.776], [-8.254, 10.546, -14.715], [-5.645, 7.76, -14.259], [-10.058, 12.593, -14.294], [-12.096, 10.427, -14.243], [-0.998, 2.829, -14.102], [-7.484, 5.867, -14.087], [-12.153, 14.206, -13.946], [0.941, 5.032, -13.796], [-2.735, 4.796, -13.572], [-9.396, 7.669, -13.417], [-3.503, 7.353, -12.832], [1.56, 2.47, -12.635], [-9.836, 10.248, -12.481], [-5.19, 4.876, -12.338], [-0.274, 0.35, -12.391], [-10.507, 12.514, -11.923], [-0.615, 2.635, -11.686], [-3.802, 9.463, -11.663], [-0.308, 6.652, -11.592], [-14.065, 12.165, -11.68], [-7.908, 11.351, -11.515], [-12.522, 9.897, -11.485], [-3.906, 6.205, -10.825], [-13.09, 14.833, -10.655], [-5.973, 10.059, -10.257], [-10.421, 9.899, -10.125], [-12.227, 12.61, -10.237], [-2.339, 2.319, -9.971], [-6.147, 5.931, -9.88], [-1.812, 6.068, -9.693], [-10.118, 13.841, -9.615], [2.05, 4.168, -8.742], [-6.093, 8.102, -8.663], [-9.984, 7.936, -8.66], [-14.02, 12.021, -8.557], [-10.118, 11.712, -8.433], [-1.974, 4.072, -8.352], [-1.994, 8.07, -8.342], [-0.019, 0.093, -7.186], [-8.045, 8.058, -7.141], [-7.985, 11.961, -7.164], [0.121, 3.989, -7.126], [-4.1, 8.052, -7.118], [-12.093, 11.959, -7.013], [-3.992, 4.071, -6.974], [-12.05, 9.939, -5.662], [-4.027, 10.057, -5.702], [-8.019, 10.02, -5.676], [0.018, 6.004, -5.677], [-4.028, 6.084, -5.636], [-12.043, 14.081, -5.73], [0.021, 2.017, -5.67], [-6.02, 10.033, -4.257], [-2.007, 6.02, -4.257], [-6.02, 6.02, -4.257], [-14.047, 14.047, -4.257], [-2.007, 2.007, -4.257], [-10.033, 10.033, -4.257], [-10.033, 14.047, -4.257], [-10.033, 8.027, -2.838], [-2.007, 8.027, -2.838], [-6.02, 8.027, -2.838], [2.007, 4.013, -2.838], [-2.007, 4.013, -2.838], [-10.033, 12.04, -2.838], [-14.047, 12.04, -2.838], [-4.013, 8.027, -1.419], [0.0, 4.013, -1.419], [-4.013, 4.013, -1.419], [-12.04, 12.04, -1.419], [-12.04, 16.053, -1.419], [-8.027, 8.027, -1.419], [-8.027, 12.04, -1.419], [-4.013, 10.033, 0.0], [0.0, 6.02, 0.0], [-4.013, 6.02, 0.0], [-12.04, 14.047, 0.0], [0.0, 2.007, 0.0], [-8.027, 10.033, 0.0], [-12.04, 10.033, 0.0], [-2.007, 6.02, 1.419], [-14.047, 14.047, 1.419], [-2.007, 2.007, 1.419], [-10.033, 10.033, 1.419], [-10.033, 14.047, 1.419], [-6.02, 6.02, 1.419], [-6.02, 10.033, 1.419], [-2.007, 8.027, 2.838], [2.007, 4.013, 2.838], [-2.007, 4.013, 2.838], [-10.033, 12.04, 2.838], [-14.047, 12.04, 2.838], [-6.02, 8.027, 2.838], [-10.033, 8.027, 2.838], [0.0, 4.013, 4.257], [-12.04, 12.04, 4.257], [-12.04, 16.053, 4.257], [-8.027, 8.027, 4.257], [-8.027, 12.04, 4.257], [-4.013, 4.013, 4.257], [-4.013, 8.027, 4.257], [-0.039, 6.007, 5.679], [-12.037, 14.041, 5.654], [-0.056, 2.021, 5.686], [-7.992, 10.045, 5.69], [-12.027, 10.03, 5.668], [-4.043, 6.01, 5.693], [-3.969, 10.041, 5.681], [1.991, 2.036, 7.028], [-10.027, 13.996, 7.066], [-10.016, 10.047, 7.089], [-5.954, 10.064, 7.096], [-2.043, 5.968, 7.108], [-2.087, 2.011, 7.135], [-6.019, 6.0, 7.175], [-14.077, 12.042, 8.354], [-5.944, 8.085, 8.541], [-9.967, 8.075, 8.532], [1.978, 3.994, 8.52], [-10.032, 12.02, 8.559], [-2.051, 7.93, 8.553], [-2.122, 3.997, 8.614], [-12.143, 12.194, 9.829], [-16.006, 12.077, 9.85], [-7.929, 8.231, 9.936], [-7.957, 12.061, 9.949], [-0.044, 3.861, 9.942], [-4.012, 8.046, 10.056], [-4.172, 3.993, 10.104], [-12.525, 10.176, 11.101], [-7.642, 6.199, 11.226], [-12.123, 14.149, 11.302], [0.002, 5.846, 11.315], [0.311, 1.897, 11.432], [-7.533, 10.106, 11.549], [-5.402, 5.234, 11.979], [-11.347, 8.563, 12.524], [-10.136, 13.407, 12.686], [-10.356, 10.912, 12.681], [-4.236, 7.808, 12.629], [-5.503, 9.961, 12.814], [2.051, 2.856, 12.845], [1.7, 5.365, 13.044], [-1.752, 5.545, 13.072], [-9.209, 8.15, 13.538], [-14.019, 11.675, 13.536], [-0.033, 0.884, 13.637], [-2.086, 7.782, 13.847], [-12.27, 13.433, 13.801], [-8.296, 10.278, 13.892], [-4.002, 5.719, 13.901], [0.233, 3.351, 14.888], [-6.437, 6.192, 15.117], [-8.747, 12.829, 15.003], [-3.463, 3.115, 15.202], [-10.961, 14.604, 15.547], [-1.545, 5.31, 15.502], [-6.146, 9.847, 15.664], [-8.318, 7.967, 15.76], [-10.0, 10.033, 16.268], [3.156, 4.435, 16.184], [-3.456, 7.192, 16.232], [-13.173, 12.814, 16.481], [-12.531, 10.27, 17.288], [-5.908, 7.628, 17.458], [0.698, 4.768, 17.299], [-10.547, 12.38, 17.545], [-3.94, 9.666, 17.373], [-1.447, 2.944, 17.119], [-11.059, 14.816, 18.483], [-8.409, 8.132, 18.528], [-1.78, 5.422, 18.345], [3.122, 4.752, 18.928], [-10.356, 9.977, 19.09], [-3.578, 7.445, 19.042], [1.1, 2.567, 18.795], [-8.27, 12.036, 19.101], [-5.654, 5.352, 18.984], [-12.213, 11.864, 19.653], [-5.525, 9.286, 19.647], [-2.915, 2.546, 19.408], [-14.711, 12.245, 20.794], [-8.015, 9.864, 20.687], [-1.337, 6.911, 20.684], [-12.855, 14.375, 20.521], [-9.887, 7.737, 20.873], [-3.502, 5.035, 20.531], [2.844, 4.813, 21.655], [-10.45, 10.234, 21.902], [-3.81, 7.453, 21.828], [-2.942, 2.808, 22.187], [-12.301, 12.208, 22.367], [-5.782, 9.307, 22.386], [-1.062, 4.712, 22.18], [-10.401, 14.14, 22.417], [-7.7, 7.38, 22.446], [1.744, 1.962, 22.871], [-7.599, 11.345, 23.026], [-4.97, 4.592, 22.909], [-0.776, 2.238, 23.968], [-10.104, 11.835, 24.195], [-3.435, 9.176, 23.973], [1.086, 4.456, 23.741], [-12.221, 9.861, 23.968], [-5.321, 7.049, 24.129]]}}, {"contact_face": "(10-10)", "contact_strains_percent": [-0.5, -4.5], "area_angstrom2": 96.6, "formula": "Ge90Pb36Rh47", "electron_barrier_eV": 0.59, "hole_barrier_eV": 0.06, "interface_energy_J_per_m2": 0.28, "rough_electron_barriers_at_the_semiconductors_upper_and_lower_faces_from_the_field_in_its_middle_eV": [0.69, 0.49], "depth_of_the_deepest_atom_whose_bonding_differs_from_the_bulks_angstrom": 4.3, "k_mesh": [6, 2, 1], "largest_force_eV_per_angstrom": 0.107, "relaxation_settled": true, "thickest_mixed_layer_angstrom": 2.3, "contact_atoms": 83, "contact_atoms_over_3.6_angstrom_from_the_semiconductors": 52, "structure_from_the_learned_potential": {"lattice_angstrom": [[4.013, 4.013, 0.0], [-12.04, 12.04, 0.0], [4.906, -6.317, 37.804]], "species": ["Pb", "Pb", "Pb", "Rh", "Pb", "Rh", "Rh", "Rh", "Pb", "Pb", "Pb", "Pb", "Rh", "Rh", "Rh", "Ge", "Rh", "Rh", "Ge", "Rh", "Ge", "Ge", "Rh", "Rh", "Rh", "Ge", "Ge", "Ge", "Rh", "Ge", "Ge", "Ge", "Ge", "Ge", "Ge", "Ge", "Ge", "Ge", "Ge", "Ge", "Ge", "Ge", "Ge", "Ge", "Ge", "Ge", "Ge", "Ge", "Ge", "Ge", "Ge", "Ge", "Ge", "Ge", "Ge", "Ge", "Ge", "Ge", "Ge", "Ge", "Ge", "Ge", "Ge", "Ge", "Ge", "Ge", "Ge", "Ge", "Ge", "Ge", "Ge", "Ge", "Ge", "Ge", "Ge", "Ge", "Ge", "Ge", "Ge", "Ge", "Ge", "Ge", "Ge", "Ge", "Ge", "Ge", "Ge", "Ge", "Ge", "Ge", "Ge", "Ge", "Ge", "Ge", "Ge", "Ge", "Ge", "Ge", "Ge", "Ge", "Ge", "Ge", "Ge", "Ge", "Ge", "Rh", "Rh", "Ge", "Ge", "Ge", "Rh", "Ge", "Rh", "Ge", "Ge", "Rh", "Ge", "Rh", "Rh", "Rh", "Rh", "Pb", "Pb", "Pb", "Pb", "Rh", "Rh", "Rh", "Rh", "Pb", "Pb", "Pb", "Pb", "Pb", "Pb", "Pb", "Pb", "Rh", "Rh", "Rh", "Rh", "Rh", "Rh", "Rh", "Rh", "Pb", "Pb", "Pb", "Pb", "Pb", "Pb", "Pb", "Pb", "Rh", "Rh", "Rh", "Rh", "Pb", "Pb", "Pb", "Pb", "Rh", "Rh", "Rh", "Rh", "Rh", "Rh", "Rh", "Rh", "Pb", "Pb", "Pb", "Pb"], "cartesian_positions_angstrom": [[-4.453, 10.863, -14.069], [-1.383, 7.694, -14.052], [-7.552, 13.761, -13.834], [-3.464, 5.647, -13.896], [1.625, 4.609, -13.798], [-6.5, 8.808, -13.836], [-0.382, 2.696, -13.783], [-9.614, 11.709, -13.743], [-4.837, 7.336, -12.296], [-1.79, 4.235, -12.136], [-7.894, 10.592, -11.946], [0.559, 1.07, -11.778], [-5.1, 10.058, -11.589], [-2.237, 6.901, -11.544], [-4.354, 4.781, -11.121], [-2.785, 9.447, -11.18], [0.999, 3.773, -11.132], [-10.74, 10.511, -11.215], [0.06, 6.256, -10.902], [-7.022, 7.923, -10.811], [-5.604, 12.328, -10.847], [-9.068, 14.476, -10.566], [-1.7, 2.224, -10.275], [-7.983, 12.551, -9.576], [-3.979, 8.094, -9.434], [-2.94, 5.888, -9.464], [-6.05, 9.725, -9.348], [-1.585, 8.565, -8.865], [-8.61, 9.711, -9.16], [-10.169, 11.61, -9.05], [1.958, 4.339, -8.809], [-6.179, 7.008, -8.652], [-1.909, 3.841, -8.497], [-5.966, 11.895, -8.134], [-12.021, 12.037, -7.369], [-8.151, 12.102, -7.098], [0.113, 4.044, -7.145], [-7.775, 8.064, -7.056], [-3.954, 3.932, -7.072], [-4.196, 8.017, -7.053], [-8.017, 10.09, -5.669], [-8.048, 14.141, -5.729], [-4.005, 5.986, -5.685], [-4.027, 10.036, -5.653], [0.042, 1.974, -5.783], [-0.016, 5.97, -5.651], [-2.007, 10.033, -4.257], [-6.02, 10.033, -4.257], [2.007, 6.02, -4.257], [-2.007, 6.02, -4.257], [-6.02, 14.047, -4.257], [-10.033, 14.047, -4.257], [-6.02, 8.027, -2.838], [-6.02, 12.04, -2.838], [-2.007, 4.013, -2.838], [-2.007, 8.027, -2.838], [-10.033, 12.04, -2.838], [2.007, 4.013, -2.838], [0.0, 8.027, -1.419], [-4.013, 8.027, -1.419], [-8.027, 16.053, -1.419], [0.0, 4.013, -1.419], [-4.013, 12.04, -1.419], [-8.027, 12.04, -1.419], [-4.013, 6.02, 0.0], [-4.013, 10.033, 0.0], [0.0, 2.007, 0.0], [0.0, 6.02, 0.0], [-8.027, 10.033, 0.0], [-8.027, 14.047, 0.0], [2.007, 6.02, 1.419], [-2.007, 6.02, 1.419], [-6.02, 14.047, 1.419], [-10.033, 14.047, 1.419], [-2.007, 10.033, 1.419], [-6.02, 10.033, 1.419], [-2.007, 4.013, 2.838], [-2.007, 8.027, 2.838], [-10.033, 12.04, 2.838], [2.007, 4.013, 2.838], [-6.02, 8.027, 2.838], [-6.02, 12.04, 2.838], [-8.027, 16.053, 4.257], [0.0, 4.013, 4.257], [-4.013, 12.04, 4.257], [-8.027, 12.04, 4.257], [0.0, 8.027, 4.257], [-4.013, 8.027, 4.257], [0.014, 2.051, 5.736], [0.014, 6.037, 5.712], [-8.089, 10.041, 5.648], [-7.958, 14.085, 5.647], [-4.106, 5.946, 5.681], [-4.075, 9.996, 5.742], [-2.128, 9.404, 7.169], [-2.073, 5.956, 7.08], [-6.168, 9.988, 7.108], [-2.004, 2.46, 7.22], [-10.029, 10.187, 7.198], [2.137, 2.137, 7.115], [-4.913, 7.112, 8.546], [2.569, 4.322, 8.374], [-6.082, 12.049, 8.418], [-8.959, 12.281, 8.541], [0.236, 4.116, 9.097], [-2.562, 7.569, 8.832], [-2.105, 4.323, 8.877], [-6.8, 8.57, 9.114], [-11.371, 11.297, 9.333], [-4.438, 4.668, 9.329], [1.462, 5.647, 10.601], [-3.906, 9.209, 10.424], [-4.608, 11.621, 10.363], [-1.122, 6.054, 10.582], [-7.158, 11.922, 10.812], [-9.763, 12.344, 10.859], [1.886, 2.792, 10.982], [-6.293, 9.591, 11.292], [-0.39, 3.666, 11.412], [-7.78, 14.243, 11.469], [-1.754, 8.348, 11.402], [-3.06, 3.969, 11.999], [-9.063, 9.864, 11.962], [-5.956, 7.002, 11.967], [-0.21, 0.919, 12.042], [-7.564, 8.456, 13.728], [-10.551, 11.495, 13.732], [-1.638, 2.4, 13.782], [-4.578, 5.417, 13.766], [-5.507, 10.435, 13.826], [0.392, 4.462, 13.893], [-2.616, 7.431, 13.844], [-8.587, 13.407, 13.936], [-3.103, 3.918, 15.438], [-6.094, 6.931, 15.39], [-9.085, 9.945, 15.386], [-0.068, 0.909, 15.407], [-3.579, 6.45, 16.279], [-6.622, 9.406, 16.407], [-9.597, 12.444, 16.343], [-0.601, 3.395, 16.377], [-1.565, 8.466, 16.409], [-4.601, 11.428, 16.256], [-7.57, 14.47, 16.357], [1.423, 5.415, 16.329], [-1.095, 5.928, 17.191], [-4.093, 8.94, 17.186], [-7.074, 11.942, 17.185], [1.935, 2.917, 17.187], [-4.623, 5.41, 18.868], [-7.564, 8.425, 18.85], [-10.589, 11.431, 18.845], [-1.588, 2.434, 18.85], [-2.682, 7.354, 18.878], [-5.497, 10.517, 18.879], [-8.594, 13.44, 18.858], [0.433, 4.447, 18.862], [-1.096, 5.948, 20.55], [-4.09, 8.926, 20.567], [-7.077, 11.921, 20.549], [1.933, 2.929, 20.529], [-1.534, 8.496, 21.299], [-4.637, 11.36, 21.558], [-7.576, 14.466, 21.339], [1.447, 5.478, 21.352], [-3.545, 6.479, 21.556], [-6.647, 9.346, 21.286], [-9.602, 12.434, 21.355], [-0.592, 3.442, 21.367], [-3.13, 3.953, 22.383], [-6.09, 6.911, 22.37], [-9.068, 9.903, 22.296], [-0.07, 0.93, 22.27]]}, "structure_relaxed_in_r2scan": {"lattice_angstrom": [[4.013, 4.013, 0.0], [-12.04, 12.04, 0.0], [4.94, -6.24, 37.901]], "species": ["Pb", "Pb", "Pb", "Rh", "Pb", "Rh", "Rh", "Rh", "Pb", "Pb", "Pb", "Pb", "Rh", "Rh", "Rh", "Ge", "Rh", "Rh", "Ge", "Rh", "Ge", "Ge", "Rh", "Rh", "Rh", "Ge", "Ge", "Ge", "Rh", "Ge", "Ge", "Ge", "Ge", "Ge", "Ge", "Ge", "Ge", "Ge", "Ge", "Ge", "Ge", "Ge", "Ge", "Ge", "Ge", "Ge", "Ge", "Ge", "Ge", "Ge", "Ge", "Ge", "Ge", "Ge", "Ge", "Ge", "Ge", "Ge", "Ge", "Ge", "Ge", "Ge", "Ge", "Ge", "Ge", "Ge", "Ge", "Ge", "Ge", "Ge", "Ge", "Ge", "Ge", "Ge", "Ge", "Ge", "Ge", "Ge", "Ge", "Ge", "Ge", "Ge", "Ge", "Ge", "Ge", "Ge", "Ge", "Ge", "Ge", "Ge", "Ge", "Ge", "Ge", "Ge", "Ge", "Ge", "Ge", "Ge", "Ge", "Ge", "Ge", "Ge", "Ge", "Ge", "Ge", "Rh", "Rh", "Ge", "Ge", "Ge", "Rh", "Ge", "Rh", "Ge", "Ge", "Rh", "Ge", "Rh", "Rh", "Rh", "Rh", "Pb", "Pb", "Pb", "Pb", "Rh", "Rh", "Rh", "Rh", "Pb", "Pb", "Pb", "Pb", "Pb", "Pb", "Pb", "Pb", "Rh", "Rh", "Rh", "Rh", "Rh", "Rh", "Rh", "Rh", "Pb", "Pb", "Pb", "Pb", "Pb", "Pb", "Pb", "Pb", "Rh", "Rh", "Rh", "Rh", "Pb", "Pb", "Pb", "Pb", "Rh", "Rh", "Rh", "Rh", "Rh", "Rh", "Rh", "Rh", "Pb", "Pb", "Pb", "Pb"], "cartesian_positions_angstrom": [[-4.403, 10.831, -14.021], [-1.344, 7.621, -14.076], [-7.55, 13.709, -13.714], [-3.456, 5.553, -13.975], [1.718, 4.544, -13.735], [-6.502, 8.707, -13.861], [-0.276, 2.634, -13.738], [-9.58, 11.62, -13.726], [-4.817, 7.245, -12.354], [-1.809, 4.138, -12.173], [-7.893, 10.432, -11.965], [0.568, 0.996, -11.672], [-5.118, 9.978, -11.562], [-2.225, 6.786, -11.575], [-4.326, 4.724, -11.118], [-2.759, 9.332, -11.268], [1.127, 3.657, -11.147], [-10.686, 10.455, -11.128], [0.034, 6.168, -10.949], [-6.983, 7.805, -10.848], [-5.603, 12.247, -10.802], [-9.0, 14.368, -10.399], [-1.785, 2.209, -10.237], [-7.93, 12.386, -9.57], [-3.948, 8.075, -9.448], [-2.913, 5.853, -9.463], [-6.048, 9.675, -9.337], [-1.54, 8.518, -8.862], [-8.551, 9.549, -9.062], [-10.097, 11.444, -8.906], [1.965, 4.324, -8.793], [-6.109, 6.935, -8.708], [-1.916, 3.816, -8.444], [-5.958, 11.808, -8.047], [-12.018, 11.994, -7.344], [-8.127, 12.062, -7.057], [0.118, 4.014, -7.126], [-7.647, 8.094, -7.064], [-3.954, 3.92, -7.03], [-4.252, 8.048, -7.059], [-8.014, 10.07, -5.637], [-8.046, 14.12, -5.711], [-4.011, 5.998, -5.688], [-4.033, 10.077, -5.672], [0.038, 1.951, -5.765], [-0.011, 5.947, -5.638], [-2.007, 10.033, -4.257], [-6.02, 10.033, -4.257], [2.007, 6.02, -4.257], [-2.007, 6.02, -4.257], [-6.02, 14.047, -4.257], [-10.033, 14.047, -4.257], [-6.02, 8.027, -2.838], [-6.02, 12.04, -2.838], [-2.007, 4.013, -2.838], [-2.007, 8.027, -2.838], [-10.033, 12.04, -2.838], [2.007, 4.013, -2.838], [0.0, 8.027, -1.419], [-4.013, 8.027, -1.419], [-8.027, 16.053, -1.419], [0.0, 4.013, -1.419], [-4.013, 12.04, -1.419], [-8.027, 12.04, -1.419], [-4.013, 6.02, 0.0], [-4.013, 10.033, 0.0], [0.0, 2.007, 0.0], [0.0, 6.02, 0.0], [-8.027, 10.033, 0.0], [-8.027, 14.047, 0.0], [2.007, 6.02, 1.419], [-2.007, 6.02, 1.419], [-6.02, 14.047, 1.419], [-10.033, 14.047, 1.419], [-2.007, 10.033, 1.419], [-6.02, 10.033, 1.419], [-2.007, 4.013, 2.838], [-2.007, 8.027, 2.838], [-10.033, 12.04, 2.838], [2.007, 4.013, 2.838], [-6.02, 8.027, 2.838], [-6.02, 12.04, 2.838], [-8.027, 16.053, 4.257], [0.0, 4.013, 4.257], [-4.013, 12.04, 4.257], [-8.027, 12.04, 4.257], [0.0, 8.027, 4.257], [-4.013, 8.027, 4.257], [-0.007, 2.036, 5.72], [-0.022, 6.027, 5.686], [-8.068, 10.039, 5.635], [-7.975, 14.088, 5.64], [-4.133, 5.953, 5.67], [-4.039, 10.006, 5.748], [-2.101, 9.4, 7.195], [-2.095, 5.949, 7.05], [-6.136, 10.02, 7.088], [-2.052, 2.421, 7.164], [-10.017, 10.225, 7.165], [2.114, 2.158, 7.11], [-4.872, 7.068, 8.762], [2.631, 4.319, 8.359], [-6.088, 12.087, 8.366], [-8.945, 12.294, 8.527], [0.233, 3.934, 9.1], [-2.507, 7.55, 8.847], [-2.07, 4.266, 8.796], [-6.773, 8.57, 9.055], [-11.304, 11.38, 9.35], [-4.376, 4.574, 9.302], [1.576, 5.45, 10.474], [-3.84, 9.254, 10.351], [-4.619, 11.68, 10.304], [-1.132, 5.998, 10.559], [-7.128, 11.956, 10.787], [-9.708, 12.409, 10.893], [1.963, 2.889, 11.081], [-6.245, 9.569, 11.248], [-0.414, 3.686, 11.432], [-7.663, 14.312, 11.481], [-1.699, 8.358, 11.382], [-3.066, 3.756, 12.0], [-8.976, 9.897, 11.985], [-5.868, 6.994, 11.967], [-0.118, 0.974, 12.11], [-7.426, 8.487, 13.729], [-10.411, 11.568, 13.769], [-1.611, 2.352, 13.878], [-4.557, 5.314, 13.759], [-5.398, 10.452, 13.73], [0.436, 4.47, 13.918], [-2.568, 7.351, 13.76], [-8.491, 13.415, 13.894], [-3.013, 3.936, 15.498], [-5.998, 6.921, 15.408], [-9.0, 9.944, 15.4], [0.024, 0.92, 15.474], [-3.428, 6.527, 16.176], [-6.591, 9.357, 16.519], [-9.585, 12.355, 16.534], [-0.442, 3.465, 16.34], [-1.415, 8.535, 16.562], [-4.573, 11.372, 16.141], [-7.568, 14.395, 16.226], [1.563, 5.478, 16.524], [-1.013, 5.954, 17.248], [-4.004, 8.943, 17.205], [-6.981, 11.938, 17.214], [2.029, 2.917, 17.258], [-4.537, 5.441, 18.935], [-7.445, 8.424, 18.9], [-10.43, 11.462, 18.949], [-1.542, 2.459, 18.901], [-2.639, 7.338, 18.935], [-5.348, 10.554, 18.902], [-8.367, 13.55, 18.882], [0.389, 4.356, 18.943], [-1.007, 5.981, 20.622], [-3.99, 8.954, 20.63], [-6.936, 11.95, 20.593], [2.051, 2.977, 20.569], [-1.406, 8.56, 21.307], [-4.573, 11.342, 21.733], [-7.442, 14.522, 21.355], [1.596, 5.579, 21.32], [-3.403, 6.561, 21.733], [-6.573, 9.334, 21.272], [-9.452, 12.489, 21.392], [-0.414, 3.538, 21.586], [-3.038, 4.0, 22.45], [-5.99, 6.931, 22.471], [-8.937, 9.93, 22.378], [0.048, 0.97, 22.302]]}}], "notes_on_the_results": {"notes": ["at hole barriers under 0.02 eV the Fermi level is inside r²SCAN's own valence band, whose holes may hold the barrier up", "in all of its cells the two crystals have mixed, so the interface isn't abrupt: the barrier there is that of the mixed layer found, and not of the contact's own crystal and face, and the interface energy includes the heat of that reaction, as far as this thin cell and short search let it go", "the search could add or remove atoms at the chemical potentials given, as if from a reservoir, and the interface energy includes what that gained; had the two crystals been their only source, with pure elements left over, the same cells would give 0.30 J/m², or less if those elements reacted in turn"]}, "run_times": ["structure search with the learned potential PET-MAD, 4 runs (154 to 198 atoms): 687 to 1,629 s each on 16 vCPUs (AMD EPYC).", "r²SCAN relaxation in our DFT code, 2 runs (154 to 173 atoms): 707 to 849 s each on 16 vCPUs (AMD EPYC).", "r²SCAN single point in our DFT code (154 atoms): 674 s on 60 vCPUs (Intel Xeon).", "r²SCAN single point in our DFT code (173 atoms): 367 s on 60 vCPUs (Intel Xeon).", "structure search with the learned potential PET-MAD (207 atoms): 918 s on 16 vCPUs (Intel Xeon).", "r²SCAN relaxation of a contact's cell in our DFT code (207 atoms): 398 s on 32 vCPUs (AMD EPYC).", "r²SCAN single point of a contact's cell in our DFT code (207 atoms): 486 s on 60 vCPUs (Intel Xeon).", "r²SCAN single point of the bulk semiconductor in our DFT code (2 atoms): 5 s on 16 vCPUs (Intel Xeon).", "r²SCAN single points of the bulk references in our DFT code (2 atoms): 3 s on 16 vCPUs (AMD EPYC).", "r²SCAN single points of the bulk references in our DFT code, 3 runs (1 to 6 atoms): 4 to 6 s each on 8 vCPUs (AMD EPYC, Intel Xeon)."]}